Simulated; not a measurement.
{"formula": "MoTe2", "space_group": "P-6m2", "property": "band gap under pressure", "method": {"name": "r²SCAN+rVV10, from cells of slightly less and more volume with the shape and atoms relaxed, at 0 K", "program": "dft", "known_error": "In our tests of r²SCAN on nine mostly stiff crystals without moments, the gap's dE/d ln V was on average 1.0 eV from the measured one and its dE/dP 7 meV per GPa, though a soft crystal's error per GPa can be many times that."}, "notes": ["Its molecules, chains or layers are only weakly bound to one another, so the modulus, and any slope per GPa, is rough.", "The slopes leave out spin–orbit coupling, which can change them.", "The remaining notes are on the crystal's structure and ground state.", "Without spin–orbit coupling, a narrow gap in r²SCAN+rVV10 of a compound of Sb, Te, Hg or Tl can be too wide as well as too narrow."], "caution": "Some of these results are doubtful; see the notes after them.", "structure": {"cell": {"a": 3.54, "c": 22.015}, "sites": [["Mo", "1a", 0, 0, 0], ["Mo", "2h", "1/3", "2/3", 0.3222], ["Te", "2g", 0, 0, 0.2406], ["Te", "2g", 0, 0, 0.4037], ["Te", "2h", "1/3", "2/3", 0.0815]], "relaxed_in": "r²SCAN+rVV10", "starting_structure": "a calculated one from the Alexandria database"}, "values": {"gap_slope_with_pressure_meV_per_GPa": -104, "gap_slope_with_log_volume_eV": 3.04, "least_direct_gap_slope_with_log_volume_eV": -0.68, "hydrostatic_bulk_modulus_GPa": 29.1}, "measured": ["Measured on MoTe2 (P63/mmc): bulk modulus 39.4 GPa (by x-ray diffraction under pressure, on a powder).", "Measured on MoTe2 (P63/mmc): bulk modulus 39.41 GPa (powder, synchrotron X-ray diffraction in a diamond anvil cell)."], "ground_state": {"method": "r²SCAN+rVV10", "program": "dft", "energy_above_hull_meV_per_atom": 11, "band_gap_eV": 0.94, "band_gap_with_spin_orbit_eV": 0.92, "magnetic_order": "none"}, "notes_on_the_results": {"notes": ["With 2% less and more volume (steps of 0.02 in ln V), and the shape and atoms relaxed, the pressure changes by +0.65 and −0.51 GPa, which is a bulk modulus of 29.1 GPa. Each 1% of volume changes a by 0.15% and c by 0.70%.", "The r²SCAN+rVV10 gap changes by −66 meV when squeezed and by +56 meV when stretched, so dE/d ln V is 3.04 eV and dE/dP is −104.3 meV per GPa.", "The least direct gap changes by +13 meV when squeezed and by −14 meV when stretched, so its dE/d ln V is −0.68 eV and its dE/dP is 23.5 meV per GPa.", "Its elastic constants didn't settle whether the structure is mechanically stable, and these results are for it with its symmetry kept.", "A slope of under 1 eV in the volume is within the method's error, so even its sign is unsure.", "The remaining notes are on the crystal's structure and ground state.", "The crystal lies 11 meV per atom above another structure of this formula, a measured one (COD 9009147) in space group P6_3/mmc."]}, "run_times": {"this_property": ["r²SCAN+rVV10 relaxation in a fixed cell, 7 runs (9 atoms, 242 k-points): from 7 s (1 step) to 21 s (5 steps) on 16 vCPUs (AMD EPYC), summing to 90 s.", "r²SCAN+rVV10 single point with band energies, 3 runs (9 atoms, bands at 27 k-points): from 12 s (49 k-points) to 17 s (162 k-points) on 4 vCPUs, summing to 45 s.", "Together these used 27 vCPU-minutes."]}}